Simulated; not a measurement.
{"formula": "AgScO2", "space_group": "P6_3/mmc", "property": "band gap", "method": {"name": "HSE06, without phonons or spin–orbit coupling, but for the values that name the coupling", "program": "dft", "known_error": "In our tests on 80 compounds of Cu or Ag, HSE06 missed the measured gap by 0.35 eV on average, and was usually too narrow."}, "structure": {"cell": {"a": 3.204, "c": 12.401}, "sites": [["Ag", "2c", "1/3", "2/3", 0.25], ["Sc", "2a", 0, 0, 0], ["O", "4f", "1/3", "2/3", 0.0826]], "relaxed_in": "r²SCAN", "starting_structure": "a calculated one from the Materials Project"}, "values": {"band_gap_eV": 3.55, "gap_type": "indirect", "valence_top_at": "M", "conduction_bottom_at": "Γ", "least_direct_gap_eV": 4.24, "least_direct_gap_at": "M", "band_gap_with_spin_orbit_eV": 3.53}, "measured": ["Measured on AgScO2 (R-3m): optical gap 3.8 eV (powder, diffuse reflectance)."], "ground_state": {"method": "r²SCAN", "program": "dft", "energy_above_hull_meV_per_atom": 0, "band_gap_eV": 2.56, "magnetic_order": "none"}, "notes_on_the_results": {"notes": ["The gap with spin–orbit coupling is HSE06's, less the 0.02 eV that the coupling takes from the gap in r²SCAN on this structure."]}, "run_times": {"this_property": ["HSE06 single point with band energies (8 atoms, 98 k-points, bands at 5 k-points): 16 s on 16 vCPUs (AMD EPYC).", "r²SCAN+SOC single point with band energies (8 atoms, 98 k-points, with a search for the band edges over many further k-points): 6 s on 16 vCPUs (AMD EPYC).", "Together these used 5.9 vCPU-minutes.", "Of these, the runs added for a study of the band edges with spin–orbit coupling (methods run: r²SCAN+SOC) used 96 vCPU-seconds.", "A calculation may also rest on runs that weren't added for it."]}}